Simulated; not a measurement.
{"formula": "ScIr2O6", "space_group": "P-31m", "property": "band gap", "method": {"name": "HSE06, without phonons or spin–orbit coupling", "program": "dft", "known_error": "In our tests HSE06 left no gap in two magnets that are measured to have one of about 1 eV or more."}, "notes": ["The calculation keeps the crystal's symmetry, so it could miss a gap that needs orbitals or charges to order, or atoms to pair.", "Spin–orbit coupling, which is left out, can open a gap in a partly filled 4d or 5d shell.", "An atomic sphere holds only a third to three quarters of a 4d or 5d ion's spin.", "The remaining notes are on the crystal's structure and ground state.", "Without a U, r²SCAN can turn an insulating oxide or halide with moments into a metal.", "The magnetic orders were compared without spin–orbit coupling, which is strong on Ir, and can change which is lowest.", "r²SCAN can give a metal moments that are too large, or that the real one lacks, and can choose the wrong order."], "caution": "The crystal's structure or ground state is in some doubt; see the notes after the results.", "values": {"band_gap_eV": 0.0, "sizes_of_the_largest_moments_within_atomic_spheres_μB": {"Ir": 0.69, "O": 0.16}}, "structure": {"cell": {"a": 5.08, "c": 4.562}, "sites": [["Sc", "1a", 0, 0, 0], ["Ir", "2d", "1/3", "2/3", 0.5], ["O", "6k", 0.3447, 0, 0.2642]], "relaxed_in": "r²SCAN", "starting_structure": "a calculated one from the Alexandria database"}, "ground_state": {"method": "r²SCAN", "program": "dft", "energy_above_hull_meV_per_atom": 110, "band_gap_eV": 0.0, "band_gap_with_spin_orbit_eV": 0.0, "magnetic_order": "antiferromagnetic"}, "notes_on_the_results": {"notes": ["The remaining notes are on the crystal's structure and ground state.", "The Ir ions lie on a symmetry axis and, by a rough count from the net moment, may have their d level partly filled. Uniform strains that split it led to no clearly lower state, but no run started from a Jahn–Teller distortion that alternates from ion to ion. So r²SCAN could have missed a gap that needs such a distortion, or an order of the orbitals or charges."]}, "run_times": {"this_property": ["HSE06 single point with band energies, 2 runs (18 atoms, 75 k-points, bands at 12 k-points, spin-polarised): 9.7 to 10 min each on 16 vCPUs (AMD EPYC).", "PBEsol+U single point, 5 runs (18 atoms, 18 k-points, spin-polarised): 6 to 18 s each on 4 vCPUs, summing to 61 s.", "PBEsol+U search for the lowest filling of the orbitals (18 atoms, 18 k-points, spin-polarised, light settings): 1.7 min on 4 vCPUs (AMD EPYC 9R45).", "Together these used 5.5 vCPU-hours."]}}